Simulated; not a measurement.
{"formula": "CsGaUS4", "space_group": "P2_1/m", "property": "magnetic ground state among collinear orders", "method": {"name": "r²SCAN+rVV10", "program": "dft", "known_error": "On compounds of Ce, Yb and the actinides in our tests, it told rightly whether a magnet has a net moment or is an antiferromagnet in 29 of 41, and gave moments to 30 of 43 that have no magnetic order. Its competing phases and elements may have used any of our builds. Put on one zero, their energies agreed within 0.13 meV per atom in nine of ten, but about one magnetic run in fifty ended in another state."}, "notes": ["The moments are spins alone, and a site's is that within a sphere whose radius is about 0.4 of its atom's shortest bond.", "The values with spin–orbit coupling rest on a further run, with no atom moved and the spins started along c. All the others leave it out. A small change in an actinide's spin doesn't show that the coupling matters little.", "A partly filled 5f shell has several states in r²SCAN, and a calculation can end in one that is up to 0.1 eV per atom above the lowest, with another gap and another ranking of the magnetic orders.", "The moments on uranium are the spins alone, without the orbital moment, which opposes the spin and is usually as large or larger. The real moments on uranium, and their order, may be quite different, or they may vanish.", "The fillings of the 5f orbitals in these states weren't compared, so some of the difference between them may not be a coupling of the spins.", "r²SCAN puts the filled 5f levels of uranium too high and the empty ones too low, so the real gap may be much wider than r²SCAN's.", "With spin–orbit coupling a gap in r²SCAN+rVV10 is usually too narrow, so it needn't be nearer the real one than the gap without."], "caution": "Some of these results are doubtful; see the notes after them.", "structure": {"cell": {"a": 6.418, "b": 6.619, "c": 9.402, "beta": 109.61}, "sites": [["Cs", "2e", 0.2513, 0.25, 0.4453], ["Ga", "2e", 0.7188, 0.25, 0.8348], ["U", "2e", 0.2655, 0.25, 0.9491], ["S", "2e", 0.9226, 0.25, 0.6835], ["S", "2e", 0.9484, 0.25, 0.0772], ["S", "4f", 0.4784, 0.5102, 0.8055]], "relaxed_in": "r²SCAN+rVV10", "starting_structure": "a calculated one from the Alexandria database"}, "values": {"magnetic_order": "antiferromagnetic", "kind_of_order_is_decided_in_this_method": true, "net_moment_μB_per_formula_unit": 0.0, "site_moments_μB": {"U": [1.93, -1.93]}, "with_spin_orbit": {"sizes_of_spin_moments_μB": {"U": 1.83}}, "without_it_on_the_same_k_points": {"sizes_of_spin_moments_μB": {"U": 1.93}}, "list_of_orders": [{"order": "spins opposed in half of the U–U pairs at 4.39 Å, half at 5.09 Å, none at 6.44 Å and half at 8.61 Å", "energy_meV_per_magnetic_atom": -48}, {"order": "the ground state's order (spins opposed in none of the U–U pairs at 4.39 Å, all at 5.09 Å, all at 6.44 Å and none at 8.61 Å)", "energy_meV_per_magnetic_atom": -48}, {"order": "spins opposed in none of the U–U pairs at 4.39 Å, all at 5.09 Å, all at 6.44 Å and all at 8.61 Å", "energy_meV_per_magnetic_atom": -48}, {"order": "spins opposed in half of the U–U pairs at 4.39 Å, half at 5.09 Å, all at 6.44 Å and half at 8.61 Å", "energy_meV_per_magnetic_atom": -47}, {"order": "spins opposed in all of the U–U pairs at 4.39 Å, all at 5.09 Å, none at 6.44 Å and all at 8.61 Å", "energy_meV_per_magnetic_atom": -40}, {"order": "parallel spins", "energy_meV_per_magnetic_atom": 0}]}, "ground_state": {"method": "r²SCAN+rVV10", "program": "dft", "energy_above_hull_meV_per_atom": 41}, "notes_on_the_results": {"notes": ["By their coarse meshes of k-points, the list's energies can be several meV off.", "Spins are parallel out to 4.36 Å, and opposed in all of the U–U pairs at 5.07 Å and in all at 6.42 Å. The spins form (1 0 −1) layers 2.2 to 3.8 Å apart, two up and two down.", "This is the lowest state found from 11 collinear starts. The list's distances and energies, per U, are from rougher runs with fewer k-points, on the structure relaxed from parallel spins. With the two compared states relaxed and with the full k-points, this state lies 55 meV per U below parallel spins. The order that is lowest in the list has no final run to set against this one, so the pattern of the opposed spins is in doubt. The list leaves out further states, from −40 up. In the list, the state at 0 is a metal."]}}